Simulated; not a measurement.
{"property": "capture of carriers at a defect's level", "host": "germanium", "formula": "Ge", "space_group": "Fd-3m", "defect": "In on a site of Ge next to a vacancy of Ge", "symbol": "In_Ge–v_Ge", "level": "(-1/-2)", "series": ["Capture at the levels of In_Ge–v_Ge in germanium", "Capture at the (-1/-2) level of In_Ge in germanium, alone and with a neighbouring defect", "Capture at the (-1/-2) level of v_Ge in germanium, alone and with a neighbouring defect"], "method": "Every value is calculated by DFT, and not measured, in our plane-wave PAW DFT code. Each is under its method's name: the screened hybrid HSE06; DD-r²SCAN, which is r²SCAN with a share of 1/ε∞ = 0.065 of unscreened exact exchange; the middle-range hybrid HISS; or plain r²SCAN, whose gap is too narrow. The cell has 216 sites, on the measured lattice (at 298 K, doi:10.1107/S0021889875010965), with a shifted 2×2×2 k-mesh and smooth cutoffs centred on 360 eV (HSE06 and HISS) and 390 eV (DD-r²SCAN and r²SCAN). The defect's runs and the band edges take large frozen cores for Ge. Each charge's start came from a search of many sites, shapes and spins in r²SCAN and HSE06, on an earlier build. HSE06 relaxed those starts. To find two states that a downhill path joins, one charge's structure is then given the other charge and relaxed. Each method relaxed both states at those spins, and followed each along the line through the minima, with closed shells kept unpolarised. Lower electronic states were searched for at both minima's structures, and not at the other points. The points take a looser SCF tolerance than the default, which moved a test's energy by under 0.2 meV. Where the carrier leaves its orbital on the defect, the difference of the two curves is extended as a straight line. Levels have Kumagai and Oba's correction (Phys. Rev. B 89, 195205), and count from that method's own band edges. Cross-sections follow Alkauskas, Yan and Van de Walle (Phys. Rev. B 90, 075202), on each method's anharmonic curves. All take HSE06's electron–phonon coupling with the bands within 26 meV of the edge, uncorrected for the cell's charge, and a point charge's Sommerfeld factor at HSE06's harmonic mean mass. That analysis is by our own code. There is no spin–orbit coupling, dispersion term, vibrational entropy or narrowing of the gap by vibrations.", "lab_check": {"result": "This kind missed most of the marks that were set before it was compared with measurements. Only its levels passed. The figures are HSE06's, mostly for Si, Ge and GaN, and no gate oxide or silicon nitride was checked.", "levels": "Passed in HSE06 and DD-r²SCAN, and missed in the other two. 55 of 57 were found, and missed by 0.13 eV on average (10% of the gap), and by up to 0.67. DD-r²SCAN's missed by 0.13, HISS's by 0.18 and r²SCAN's by 0.28. Differences within a host missed by 0.14 eV, which is 90% of their mean size, though those over 0.2 eV had the right sign in 93% of pairs. The only three in oxides (Ga₂O₃ and ZnO) were all about 0.4 eV too shallow (34 to 71% of their depth). HSE06's gaps of GaN and AlN are 8% too narrow, and the other hybrids' 5 to 16% too wide. Oxides' gaps may be further off.", "relaxation_energies": "Missed. 20 were too large by 0.17 eV on average (53% of the measured mean), as an offset and not a factor, and the other hybrids' were larger still. In GaN about 0.07 eV of that comes from how the measured ones are defined. Changes within a host were good to 28%, and those over 0.1 eV had the right sign in 96% of pairs. Ten phonon energies were 37% too low, largely as they leave out the ions beyond the cell.", "light": "Missed. All 16 energies were too low, by 0.45 eV on average (17%; DD-r²SCAN's missed by 12% and HISS's by 11%) and by up to 1.3 in ZnO, though changes over 0.2 eV within a host all had the right sign. Ten widths in GaN were within 11% on average, but their order was unreliable.", "cross_sections": "Missed badly. 30 of 44 got a value. The 16 that release under three times their relaxation energy were off by a median factor of 10, and by up to 10⁵. The other 14 were off by a median factor of about 6,000, and by up to 10¹⁰ or more, nearly all too low, as were all 7 at attractive centres.", "barriers": "Missed. The cross-sections' own had a value for only 11, which missed by 0.02 eV on average, or as much as their size. Of the 16 classical barriers on the curves, 8 were under 0.1 eV, and the rest were 0.12 to 2.3 eV. So a high barrier or a small cross-section here doesn't show that the real capture is slow."}, "known_error": "A random sample, of 69 levels of 25 defects, was repeated in HSE06 in a cell about twice as large, at one k-point. In gaps over 2 eV the levels moved by 0.3% of the gap on average, the relaxation energies by 1.5% of their mean and the barriers by 5% of theirs. In narrower gaps those were 1.3%, 7% and 27%, the last mostly in a few cases. Cross-sections typically moved under twofold, but at worst by over 10⁵ (in Ge). By the later, fuller set of those repeats, about one in nine distances between the minima, and one in seven Huang–Rhys factors, moved by 10% or more. Searching 26 crossings in all coordinates changed their barriers by about 20% of their mean, and lowered 5 by over 0.1 eV. In a small cell, VASP's HSE06 repeated 172 sums of the two relaxation energies to 0.3% of their mean in the wider gaps, and to 0.5% in the narrower. In one more it ended in another electronic state, and was 55% higher. A barrier that rests on an extended curve is rough. Searching 61 defects again, with three times the random moves, found a lower state at 7 of their 183 stable charges (4%).", "definitions": "Q is the mass-weighted distance along the straight line from the higher charge's minimum (x = 0) to the lower's (x = 1). A charge's relaxation energy is its energy at the other's structure above its own minimum. Its phonon energy is from the cell's curvature along Q about that minimum, and its Huang–Rhys factor counts the phonons in its relaxation. A barrier on the curves is the least classical energy at which the two states meet, with the carrier at its band's edge. Tunnelling or a crossing off the line can make a real activation energy far lower, and a repulsive centre's field adds to it. Marcus's is (released − λ)²/4λ, for the mean relaxation energy λ, where the two are within twofold. A capture is inverted if it releases more than the final charge's relaxation energy. Light's energies are vertical ones, between the level and that band's edge. They're given where they lie in the gap and both charges keep the carrier on the defect, and don't show that it glows. A width is at half height, for a Gaussian. It takes one vibration along the line for all those in the cell, and so is narrower than they would give wherever soft and stiff ones both take part. A cross-section is for direct capture by many phonons alone, into one final structure, and is the coefficient over √(3kT/m), with the density-of-states mass. It leaves out capture through excited or hydrogen-like states, other vibrations, Auger capture and light, so a real one can be far larger. The carrier is taken to be in its band, though many oxides trap holes by themselves. A host's atom between the sites, with an empty site beside it, has sometimes just swung aside by about 1 Å, with its bonds whole. A small v is a vacancy.", "notes_with_values_in_HSE06_unless_they_name_another_method": ["Some of these results are doubtful; see the notes after them."], "band_gap_eV": {"HSE06": 0.79, "DD-r²SCAN": 0.7, "HISS": 1.06, "r²SCAN": 0.45}, "level_above_valence_band_eV": {"HSE06": 0.4, "DD-r²SCAN": 0.38, "HISS": 0.47}, "distance_between_the_minima_u½Å": {"HSE06": 0.68, "DD-r²SCAN": 0.61, "HISS": 0.78}, "longest_move_of_an_atom_Å": {"HSE06": 0.02, "DD-r²SCAN": 0.02, "HISS": 0.03}, "states": [{"charge": -1, "net_spin_μB": 0, "structure_in_HSE06": "One In lies between the sites, with 6 Ge at 2.85 to 2.87 Å. A 4-fold site of Ge is empty, 1.23 Å from the In. A 4-fold site of Ge is empty, 1.22 Å from the In. The two empty sites are 2.45 Å apart.", "relaxation_energy_eV": {"HSE06": 0.02, "DD-r²SCAN": 0.01, "HISS": 0.02}, "phonon_energy_meV": {"HSE06": 17, "DD-r²SCAN": 18, "HISS": 18}, "Huang_Rhys_factor": {"HSE06": 0.97, "DD-r²SCAN": 0.8, "HISS": 1.2}}, {"charge": -2, "net_spin_μB": 1, "structure_in_HSE06": "One In lies between the sites, with 6 Ge at 2.84 to 2.85 Å. A 4-fold site of Ge is empty, 1.22 Å from the In. A 4-fold site of Ge is empty, 1.23 Å from the In. The two empty sites are 2.45 Å apart.", "relaxation_energy_eV": {"HSE06": 0.02, "DD-r²SCAN": 0.02, "HISS": 0.02}, "phonon_energy_meV": {"HSE06": 18, "DD-r²SCAN": 18, "HISS": 18}, "Huang_Rhys_factor": {"HSE06": 1.0, "DD-r²SCAN": 0.86, "HISS": 1.3}}], "electron_capture": {"reaction": "In_Ge–v_Ge(-1) + e⁻ → In_Ge–v_Ge(-2)", "centre": "repulsive", "energy_released_eV": {"HSE06": 0.4, "DD-r²SCAN": 0.33, "HISS": 0.59}, "barrier_on_the_curves_eV": {"HSE06": 1.45, "DD-r²SCAN": 1.13, "HISS": "over 2.5"}, "Marcus's_barrier_eV": {"HSE06": 2.05, "DD-r²SCAN": 1.6, "HISS": "over 2.5"}, "emitted_light_eV": {"HSE06": 0.38, "DD-r²SCAN": 0.31, "HISS": 0.56}, "its_width_at_0_K_eV": {"HSE06": 0.04, "DD-r²SCAN": 0.04, "HISS": 0.05}, "absorbed_light_that_frees_the_carrier_eV": {"HSE06": 0.41, "DD-r²SCAN": 0.34, "HISS": 0.61}, "doubts_on_the_cross_section": "In HSE06 the capture releases over three times its relaxation energy, where one vibration gives far too little, and other routes usually take over. The coupling along the line is very weak, as it is where symmetry forbids it, so other vibrations, or a band just past the edge, may carry the capture. The coupling is that of one of several orbitals of nearly the same energy, so the carrier's own may differ.", "direct_multiphonon_cross_section_at_300_K_cm²": {"HSE06": "under 1e-24", "DD-r²SCAN": "under 1e-24", "HISS": "under 1e-24"}, "in_HSE06": {"coupling_eV_per_u½Å": 0.0003, "coupling_taken_at": "In_Ge–v_Ge(-2)", "Sommerfeld_factor_at_300_K": 0.17}}, "hole_capture": {"reaction": "In_Ge–v_Ge(-2) + h⁺ → In_Ge–v_Ge(-1)", "centre": "attractive", "energy_released_eV": {"HSE06": 0.4, "DD-r²SCAN": 0.38, "HISS": 0.47}, "barrier_rests_on_an_extended_curve_in": "HSE06, DD-r²SCAN and HISS", "barrier_on_the_curves_eV": {"HSE06": "over 2.5", "DD-r²SCAN": "over 2.5", "HISS": "over 2.5"}, "Marcus's_barrier_eV": {"HSE06": 2.05, "DD-r²SCAN": 2.2, "HISS": 2.28}, "emitted_light_eV": {"HSE06": 0.38, "DD-r²SCAN": 0.36, "HISS": 0.45}, "its_width_at_0_K_eV": {"HSE06": 0.04, "DD-r²SCAN": 0.04, "HISS": 0.04}, "absorbed_light_that_frees_the_carrier_eV": {"HSE06": 0.41, "DD-r²SCAN": 0.39, "HISS": 0.5}, "no_cross_section": "No usable electron–phonon coupling was obtained."}, "agreement_between_methods": {"the_level_lies": {"in the gap's lower half": "HSE06 and HISS", "in the gap's upper half": "DD-r²SCAN"}, "the_lower_barrier_on_the_curves_is": {"the electron's": "HSE06 and DD-r²SCAN", "neither, within 0.05 eV or both too high": "HISS"}, "the_electron's_capture_is": {"inverted": "HSE06, DD-r²SCAN and HISS"}, "the_hole's_capture_is": {"inverted": "HSE06, DD-r²SCAN and HISS"}, "range_of_λ_among_the_hybrids_as_percent_of_its_mean": 41}, "atoms_in_HSE06": {"orbital_that_takes_the_carrier": "By Löwdin's projections at x = 0.5 and one k-point, which can make like atoms differ, it has 10% on Ge6 (mostly p), 9% on Ge5 (mostly p), 9% on Ge4 (mostly p) and 9% on Ge3 (mostly p), and 27% on the half of the atoms that is furthest from the defect.", "bonds_and_near_distances_that_change_most_Å_from_-1_to_-2": ["Ge5–In1 2.870 → 2.847", "Ge6–In1 2.869 → 2.848", "Ge1–Ge4 3.774 → 3.753", "Ge2–In1 2.853 → 2.836", "Ge3–In1 2.856 → 2.841", "Ge1–In1 2.852 → 2.838", "Ge4–In1 2.856 → 2.843"], "shortest_distances_between_a_vacancy's_neighbours_Å": ["Ge–In 2.85 → 2.84 (4.00 in the perfect crystal)", "Ge–In 2.86 → 2.84 (4.00 in the perfect crystal)", "Ge–In 2.87 → 2.85 (4.00 in the perfect crystal)", "Ge–Ge 3.77 → 3.75 (4.00 in the perfect crystal)", "Ge–Ge 3.77 → 3.75 (4.00 in the perfect crystal)", "Ge–Ge 3.77 → 3.75 (4.00 in the perfect crystal)"], "columns": "atom | place at x = 0, in Å from the defect's middle | move to x = 1, in Å | moments at x = 0 and 1, in μB", "nearest_atoms": ["In1 | 0.00 0.00 0.00 | 0.00 0.00 0.00 | 0.00 0.02", "Ge1 | 1.96 -0.70 1.95 | -0.02 0.00 -0.01 | 0.00 0.04", "Ge2 | -1.96 0.70 -1.95 | 0.01 0.00 0.01 | 0.00 0.04", "Ge3 | 0.70 -1.97 -1.95 | 0.00 0.01 0.01 | 0.00 0.06", "Ge4 | -0.71 1.97 1.95 | 0.00 -0.01 -0.01 | 0.00 0.06", "Ge5 | -1.96 -1.97 0.71 | 0.02 0.01 0.00 | 0.00 0.07", "Ge6 | 1.96 1.97 -0.71 | -0.02 -0.01 0.00 | 0.00 0.08"]}, "curves_in_HSE06": {"columns": "x | Q in u½Å | the cell's energy in eV above its own minimum, of In_Ge–v_Ge(-1) | of In_Ge–v_Ge(-2). Brackets mark a point that the curve leaves out, as one charge's electrons are changing their state there or before it, and a dash one that wasn't obtained.", "points": ["-12.51 | -8.57 | 2.593 | 3.121", "-9.12 | -6.25 | 1.395 | 1.784", "-5.94 | -4.07 | 0.597 | 0.850", "-2.86 | -1.96 | 0.140 | 0.266", "0.00 | 0.00 | 0.000 | 0.018", "0.50 | 0.34 | 0.004 | 0.005", "1.00 | 0.68 | 0.017 | 0.000", "3.79 | 2.60 | 0.236 | 0.136", "6.82 | 4.67 | 0.783 | 0.612", "9.72 | 6.66 | (1.622) | 1.405", "12.76 | 8.74 | (2.847) | 2.604"]}, "host_crystal": {"primitive_cell_Å": ["0.0000 2.8289 -2.8289", "-2.8285 -2.8288 0.0000", "0.0000 2.8289 2.8289"], "supercell_matrix": [[3, 6, 3], [3, 0, 3], [3, 0, -3]], "nearest_image_Å": 17, "means_over_directions_in_HSE06": {"optical_permittivity": 15.36, "static_permittivity": 15.4}, "masses_of_one_band_and_valley_in_HSE06": {"electron": {"density_of_states": 0.21, "harmonic_mean": 0.12}, "hole": {"density_of_states": 0.39, "harmonic_mean": 0.077}}}, "notes_on_the_results": {"notes_with_values_in_HSE06_unless_they_name_another_method": ["In In_Ge–v_Ge(-1), In has left its site.", "In the search for starts In_Ge–v_Ge(-1) had another spin within 0.1 eV, so its spin is undecided.", "In In_Ge–v_Ge(-2), In has left its site.", "In HSE06 and DD-r²SCAN the carrier's orbital reaches across much of the cell, so its values may depend on the cell's size.", "In r²SCAN a carrier spread over the cell on relaxing, so there are no values."]}, "run_times": ["HSE06 relaxation and search for lower electronic states in our DFT code, 3 runs (215 atoms): 58 to 103 s each on one H100.", "HSE06 in our DFT code: both charges' relaxations, the points of both curves, and the searches for lower electronic states (215 atoms): 419 s on one H100.", "HSE06 relaxation of the perfect supercell, and band edges in the primitive cell, in our DFT code (216 atoms): 15 s on one H100.", "HSE06 electron–phonon couplings with the band edges in our DFT code (215 atoms): 340 s on one H100.", "DD-r²SCAN in our DFT code: both charges' relaxations, the points of both curves, and the searches for lower electronic states (215 atoms): 686 s on one H100.", "DD-r²SCAN relaxation of the perfect supercell, and band edges in the primitive cell, in our DFT code (216 atoms): 21 s on one H200.", "HISS in our DFT code: both charges' relaxations, the points of both curves, and the searches for lower electronic states (215 atoms): 521 s on one H100.", "HISS relaxation of the perfect supercell, and band edges in the primitive cell, in our DFT code (216 atoms): 36 s on one H200.", "r²SCAN in our DFT code: both charges' relaxations, the points of both curves, and the searches for lower electronic states (215 atoms): 4,111 s on 32 vCPUs (AMD EPYC 9755).", "r²SCAN relaxation of the perfect supercell, and band edges in the primitive cell, in our DFT code (216 atoms): 46 s on 32 vCPUs (AMD EPYC)."]}